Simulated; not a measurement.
{"formula": "RbTl2SmBr6", "space_group": "R3", "property": "band gap", "method": {"name": "HSE06, without phonons or spin–orbit coupling", "program": "our DFT code", "known_error": "In our tests on ten halides of Tl or Pb, HSE06 without spin–orbit coupling missed the measured gap by 0.3 eV on average, either way."}, "notes": ["Spin–orbit coupling, which is left out, may narrow this gap.", "In our tests on 202 insulators with thallium, it took 0.15 eV off the gap in the median, and up to 1.0.", "Real 4f levels can lie within the gap, and absorb light below it.", "The gap with spin–orbit coupling isn't calculated, since our PAW files with 4f electrons in the core are only scalar-relativistic.", "Coordinates of k are in the reciprocal axes of the conventional cell.", "The remaining notes are on the crystal's structure and ground state.", "Sm is calculated as trivalent, with its 4f electrons held in the core, so their moment and levels are left out. Its PAW file is pslibrary's, regenerated with an added f projector that was set by agreement with VASP.", "Sm's empty 4f level may really lie below the conduction band, and narrow the gap."], "caution": "The crystal's structure or ground state is in some doubt; see the notes after the results.", "values": {"band_gap_eV": 4.72, "gap_type": "indirect", "valence_top_at": "Γ", "conduction_bottom_at": "zone-boundary point k = (0.5, 0, 0.5)", "least_direct_gap_eV": 4.88, "least_direct_gap_at": "zone-boundary point k = (0.5, 0, 0.5)", "band_gap_with_spin_orbit_eV": null}, "structure": {"cell": {"a": 8.263, "c": 19.547}, "sites": [["Rb", "3a", 0, 0, 0], ["Tl", "3a", 0, 0, 0.2158], ["Tl", "3a", 0, 0, 0.7355], ["Sm", "3a", 0, 0, 0.5172], ["Br", "9b", -0.007, 0.728, 0.6105], ["Br", "9b", 0.0678, 0.352, 0.1081]], "relaxed_in": "r²SCAN+rVV10", "starting_structure": "a calculated one from the Alexandria database"}, "ground_state": {"method": "r²SCAN+rVV10", "program": "our DFT code", "energy_above_hull_meV_per_atom": 71, "band_gap_eV": 4.17, "magnetic_order_without_4f_moments": "none"}, "notes_on_the_results": {"notes": ["The remaining notes are on the crystal's structure and ground state.", "The crystal's relaxation moved far from the starting structure."]}, "run_times": {"this_property": ["Our DFT code, HSE06 single point with band energies (10 atoms, 16 k-points, bands at 4 k-points): 67 s on 16 vCPUs (Intel Xeon)."]}}